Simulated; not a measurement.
{"formula": "Ag8GeS6", "space_group": "Pna2_1", "property": "a calculation that gave no result", "of": "relaxed structure and ground state", "method": {"name": "r²SCAN", "program": "ABINIT 10.8.3", "in_general": "The crystal is relaxed with density functional theory in ABINIT, a plane-wave PAW code, using r²SCAN, a meta-GGA functional, with spin. DFT starts from a learned potential's guess (PET-MAD or PET-OMat) where that lies near the starting structure, and from the starting structure too where the guess goes far. A few collinear magnetic orders are tried wherever a moment survives, and the relaxation keeps the starting symmetry unless such an order lowers it. All this is at 0 K, for perfectly ordered crystals, without zero-point energy, spin–orbit coupling, a Hubbard U or long-range dispersion forces. ABINIT's PAW files are the JTH set, which was made with PBE."}, "notes": ["Its times may leave out other runs that it had begun."], "structure": {"relaxed_in": null, "starting_structure": "a measured one from the Crystallography Open Database", "before_relaxation": {"space_group": "Pna2_1", "cell": {"a": 15.149, "b": 7.476, "c": 10.589}, "sites": [["Ag", "4a", 0.0169, 0.0104, 0], ["Ag", "4a", 0.0622, 0.2257, 0.2348], ["Ag", "4a", 0.0677, 0.5617, 0.9165], ["Ag", "4a", 0.0813, 0.5908, 0.5939], ["Ag", "4a", 0.127, 0.2231, 0.7741], ["Ag", "4a", 0.2237, 0, 0.9797], ["Ag", "4a", 0.2273, 0.8842, 0.5822], ["Ag", "4a", 0.2412, 0.6277, 0.8034], ["Ge", "4a", 0.1243, 0.7285, 0.2495], ["S", "4a", 0.0046, 0.73, 0.1295], ["S", "4a", 0.1136, 0.8131, 0.763], ["S", "4a", 0.1224, 0.2668, 0.009], ["S", "4a", 0.1225, 0.49, 0.3725], ["S", "4a", 0.1274, 0.9684, 0.3741], ["S", "4a", 0.2418, 0.7335, 0.1275]]}}, "notes_on_the_results": {"notes": ["Our own script stopped ABINIT's run of band energies, because its log had been silent for 30 minutes. But ABINIT logs only the first k-point of such a run, so it was probably still working. That is listed as an error, though the stop was ours."]}, "run_times": {"this_calculation": ["The learned potential PET-MAD, first guess at the structure, which DFT may not use (60 atoms): 21 s on 4 vCPUs (AMD EPYC).", "ABINIT, r²SCAN single point, 5 runs (60 atoms): from 34 min (4 k-points, spin-polarised, light settings) to 72 min (32 k-points) on 16 vCPUs (AMD EPYC), summing to 4.0 h.", "The learned potential PET-OMat, finite-difference Hessian to precondition DFT's relaxation, 2 runs (60 atoms): 24 s each on 4 vCPUs (AMD EPYC).", "ABINIT, r²SCAN relaxation, 2 runs (60 atoms): 2.7 h (12 k-points, 4 steps) and 3.0 h (4 k-points, 6 steps) on 16 vCPUs (AMD EPYC).", "ABINIT, r²SCAN single point with band energies, unfinished (60 atoms, 16 k-points): 72 min on 16 vCPUs (AMD EPYC).", "Together these used 175 vCPU-hours."]}}